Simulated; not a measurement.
{"formula": "CuBSe2", "space_group": "Pna2_1", "property": "point defect", "of": {"defect": "interstitial H"}, "method": {"name": "r²SCAN supercell at one k-point, searched from several starting structures in PBEsol, corrected for its size, and set against HSE06's band edges", "program": "VASP 6.6.1, with our DFT code for the band edges and the permittivity, and pydefect 0.10.1 for the correction", "known_error": "Hydrogen's levels were 0.07 eV from measured ones on average in eight semiconductors; formation energies were 0.5 eV off for Schottky and Frenkel pairs, nearly all in halides, and a like calculation of neutral oxygen vacancies was 0.8 eV off."}, "notes": ["Charges from +1 to −1 were calculated, in a supercell of 64 atoms whose images lie 11.3 Å apart. There, at one mean-value k-point, away from Γ, VASP relaxed 13 defect structures with PBEsol, and then, with r²SCAN, the best at each charge that the defect held. A relaxation stops, often at its first step in the second functional, once it is predicted to gain under 4 meV more in the first or 8 meV in the second, and that gain is counted. One that runs out of steps may have up to 50 meV left. The size correction (after Kumagai and Oba) uses a static permittivity of 9.3 to 9.8 by axis.", "Only its likeliest places were calculated, so a lower one may have been missed. Only the nearest neighbours are listed, so longer bonds may be left out. HSE06 often makes so wide a gap too narrow, by a few tenths of an eV or, in the widest, by over 2 eV, so levels may lie further from one edge or both than is given, and one just inside the true gap may be missed. The edges' error also passes into the formation energies of charged states, and of those with a shallow or localised carrier.", "The remaining notes are on the crystal's structure and ground state.", "r²SCAN puts Cu's and Ag's filled d levels too high, so such a compound's gap is typically 0.6 to 1.1 eV too narrow, and can close."], "caution": "Some of these results are doubtful; see the notes after them.", "values": {"host_band_gap_eV": 2.6, "stable_charges": [1, -1], "transition_levels": [{"charges": "+1/-1", "above_valence_band_eV": 0.46, "below_conduction_band_eV": 2.14}], "formation_energy_with_fermi_level_at_valence_band_top_eV": {"+1": 1.37, "-1": 2.3}, "formation_energy_with_fermi_level_in_mid_gap_eV": 1.0, "growth_for_these_energies": {"favours_the_defect": "most", "chemical_potentials_from_elements_at_0_K_eV": {"H": -0.71}, "in_equilibrium_with": ["H₂ gas at 1000 K and 1 bar"]}}, "structure": {"cell": {"a": 6.137, "b": 7.381, "c": 5.986}, "sites": [["Cu", "4a", 0.0876, 0.1257, 0], ["B", "4a", 0.0647, 0.6266, 0.0084], ["Se", "4a", 0.0577, 0.6044, 0.6558], ["Se", "4a", 0.1072, 0.144, 0.607]], "relaxed_in": "r²SCAN", "starting_structure": "a calculated one from the Alexandria database"}, "ground_state": {"method": "r²SCAN", "program": "our DFT code", "energy_above_hull_meV_per_atom": 44, "magnetic_order": "none"}, "notes_on_the_results": {"notes": ["Aligned by the mean electrostatic potential, HSE06's valence-band top lies 0.55 eV below r²SCAN's, and its conduction-band bottom 0.19 eV above r²SCAN's, whose gap is 1.86 eV with the supercell's settings. Unless it is said below, a deep level stays put while those edges move, so its depth changes by that edge's shift.", "The level (+1/−1) takes more than one electron at once (negative U), and there the charge 0 lies 0.39 eV higher by a hydrogen-like estimate.", "At a charge of +1, it has 1 Se at 1.54 Å and 1 Cu at 1.83 Å. At a charge of −1, it has 1 B at 1.19 Å, and one B atom has moved 1.1 Å towards it.", "H₂ is taken as no richer than at 1000 K and 1 bar, and all else is at 0 K. With the Fermi level less than 0.31 eV below the conduction-band bottom its energy is below zero, so it would form until it had pushed the Fermi level back.", "Another form of this crystal is 2 meV per atom lower, so this one may be unstable to a distortion that this supercell can't hold."]}, "run_times": {"this_property": ["Our DFT code, r²SCAN single point (16 atoms, 36 k-points): 13 s on 4 vCPUs (AMD EPYC).", "Our DFT code, HSE06 single point with band energies (16 atoms, 32 k-points, bands at 4 k-points): 2.3 min on 16 vCPUs (AMD EPYC).", "Our DFT code, r²SCAN single point with band energies (16 atoms, 64 k-points, bands at 4 k-points): 21 s on 4 vCPUs (AMD EPYC).", "Our DFT code, r²SCAN DFPT Γ-point phonons, permittivity and Born charges with their ground state (16 atoms, 72 k-points, further k-points of its own for the field's response): 2.1 min on 16 vCPUs (AMD EPYC).", "pydefect, finite-size charge corrections, 13 runs: 2 to 3 s each on 4 vCPUs (AMD EPYC), summing to 27 s.", "Its runs, timed or not, include those on the perfect crystal, and any on an element, but not those behind its hull of competing phases."]}}